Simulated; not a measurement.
{"formula": "Ag2SO4", "space_group": "Fddd", "property": "lattice thermal conductivity", "of": {"temperature_K": 300}, "method": {"name": "the phonons' Boltzmann equation with three-phonon, four-phonon and isotope scattering, and wave-like tunnelling between branches, on forces from r²SCAN", "program": "The DFT code, phono3py 4.13 and FourPhonon 1.3, with our own scripts for the force constants", "known_error": "In our tests near 300 K, some in PBEsol, crystals that were too anharmonic for this method or had imaginary modes came out at 0.3 to 4 times the measured value."}, "notes": ["Wavevectors q are in the reciprocal axes of the conventional cell.", "The remaining notes are on the crystal's structure and ground state.", "r²SCAN puts Cu's and Ag's filled d levels too high, so such a compound's gap is typically 0.8 to 1.5 eV too narrow, and can close."], "caution": "Some of these results are doubtful; see the notes after them.", "values": {"conductivity_W_per_m_K": null}, "structure": {"origin_choice": 2, "cell": {"a": 5.573, "b": 10.963, "c": 12.541}, "sites": [["Ag", "16f", 0.125, 0.4263, 0.125], ["S", "8a", 0.125, 0.125, 0.125], ["O", "32h", 0.0267, 0.2955, 0.4436]], "relaxed_in": "r²SCAN", "starting_structure": "a measured one from the Crystallography Open Database"}, "ground_state": {"method": "r²SCAN", "program": "dft", "energy_above_hull_meV_per_atom": 0, "magnetic_order": "none"}, "notes_on_the_results": {"notes": ["The conductivity isn't settled, since at 300 K the calculated widths of its phonons are on average 45.0% of their frequencies, counting none as over 100%, and we trust this perturbation theory only up to 8%. Without four-phonon scattering, whose calculated rates are unsure once they are so high, the mean width would be 10.7%. The fitted force constants give no imaginary phonon.", "The solution itself came to 0.79 W/(m K), as a mean over directions. That and the figures below may be far off, and count as no values. In our tests, crystals that were too anharmonic mostly came out at 0.4 to 0.9 times their measured conductivities, but CuI at 4 times. The force constants were fitted to the forces in 100 randomly displaced supercells, with Born charges found by perturbation theory with r²SCAN.", "By direction, the solution came to 0.71 W/(m K) along a, 0.72 along b and 0.95 along c.", "The heat capacity is 2.21 MJ/(m³ K). In displacements as large as classical thermal motion's, the cubic forces are 15% of the harmonic ones. The strongest bonds set that figure, which says little of a loosely held atom. Over all the modes, most of which carry little heat, the phonons' widths are on average 45.0% of their frequencies, and would be 10.7% without four-phonon scattering. Four-phonon collisions make 56% of the scattering of those that carry the heat.", "Half of the heat is carried by phonons below 91 cm⁻¹, and nine tenths below 470, in a spectrum that reaches 1121 and whose widest gap runs from 607 to 953. Half is carried by free paths of over 0.30 nm, in modes that hold 8.5% of the heat capacity. Half is carried by phonons that are faster than 1.3 km/s, and half by those that live longer than 0.22 ps. These medians follow whichever modes still carry the heat, so more scattering can raise them.", "By frequency, in steps of 100 cm⁻¹ from zero, the shares of the heat are 54, 27, 6, 0, 7 and 3%, with 2% above 600. By branch, counted from the lowest at each wavevector, the first 6 carry 13, 17, 5, 3, 2 and 1%, and the other 36 together 59%.", "These are the 8 modes with the largest shares of the heat on this mesh of 540 wavevectors, each with its number of equivalent wavevectors, its frequency, speed and lifetime, and their joint share: branch 3 at q = (0, 1/5, 0), ×2, 22 cm⁻¹, 3.5 km/s, 1.7 ps, 2.3%; branch 2 at q = (0, 1/5, 1/3), ×4, 16 cm⁻¹, 1.3 km/s, 3.6 ps, 1.7%; branch 2 at q = (0, 0, 1/3), ×2, 12 cm⁻¹, 1.0 km/s, 7.5 ps, 1.4%; branch 2 at q = (1/9, 1/5, 2/3), ×8, 32 cm⁻¹, 2.1 km/s, 0.78 ps, 1.2%; branch 2 at q = (1/9, 0, 0), ×2, 11 cm⁻¹, 1.7 km/s, 3.0 ps, 1.1%; branch 2 at q = (1/9, 0, 1/3), ×4, 20 cm⁻¹, 1.8 km/s, 1.1 ps, 0.9%; branch 2 at q = (1/9, 0, 2/3), ×4, 28 cm⁻¹, 2.0 km/s, 1.1 ps, 0.8%; branch 1 at q = (0, 1/5, 0), ×2, 5 cm⁻¹, 0.93 km/s, 8.3 ps, 0.8%. The modes nearest Γ also stand for the longer waves that the mesh misses, so their shares, and those of the lowest frequencies, depend on the mesh. The four-phonon rates are sampled at random, so the lifetime and share of a mode that is scattered mostly that way can be far off.", "It would be 39% higher without four-phonon scattering, the same with one isotope of each element, and 1% higher by relaxation times. Tunnelling between modes gives 87% of it, or 0.69 W/(m K), which is left out of the shares of the heat above. In grains of 100 nm, whose walls scatter every phonon, it is 0.79 W/(m K), or 100% as much. Of the heat in those grains, tunnelling aside, half is carried below 92 cm⁻¹ and nine tenths below 470, and the lowest three branches carry 35%. With the bulk crystal's tunnelling, the conductivity within such a grain is 0.71 W/(m K) along a, 0.72 along b and 0.95 along c. Tunnelling isn't calculated again for the mean values without four-phonon scattering, with one isotope of each element and in grains, but is held at 0.69 W/(m K).", "By the fitted force constants, the lowest optical mode at Γ is 32 cm⁻¹, with 66% of its kinetic energy on Ag and 29% on O; and the lowest mode of the waves that double the cell, at the zone-boundary point q = (0, 0, 1), is 23 cm⁻¹, with 84% of its kinetic energy on Ag and 11% on O. Under 40 cm⁻¹ the fit can be off by tens of cm⁻¹, and can hide a weak instability.", "At 300 K its phonons are strongly damped. Heat then also shifts their frequencies, which is left out, and can change the value by a third or more. The widths and the four-phonon share may be too high, and the conductivity too low, since the crystal has stiff bonds, with phonons up to 1121 cm⁻¹, and where such bonds swing, as in a molecular ion, this method can overstate four-phonon scattering.", "A separate calculation of its harmonic spectrum, by frozen waves, found no imaginary mode at its own wavevectors.", "The remaining notes are on the crystal's structure and ground state.", "Its cell's b ends 7% longer than in the measured structure from which it began, which is beyond the usual error."]}, "run_times": {"this_property": ["Drawing of randomly displaced supercells: 2 s on 4 vCPUs (Intel Xeon).", "r²SCAN single point, 98 runs: from 8 s (56 atoms, 2×2×2 k-mesh) to 54 s (70 atoms, 2×2×2 k-mesh) on 16 vCPUs, summing to 27 min.", "r²SCAN single point, 6 runs: from 21 s to 27 s (both of those: 56 atoms, 6 k-points) on 4 vCPUs (AMD EPYC), summing to 2.3 min.", "r²SCAN DFPT permittivity and Born charges with their ground state (14 atoms, 96 k-points, further k-points of its own for the field's response): 29 s on 16 vCPUs (AMD EPYC).", "phono3py and FourPhonon, phonon Boltzmann transport with three-phonon scattering and randomly sampled four-phonon processes, after a fit of force constants to given forces (14 atoms, 540 three-phonon q-points): 5.0 min on 16 vCPUs (AMD EPYC).", "Together these used 8.8 vCPU-hours."]}}